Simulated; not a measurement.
{"formula": "Cs3Mo2O8H", "space_group": "C2/m", "property": "spin–orbit splittings at the band edges", "method": {"name": "r²SCAN with spin–orbit coupling", "program": "dft", "known_error": "In our tests on 11 semiconductors with no atom heavier than tellurium, r²SCAN's split-off energies were typically 5% under the measured ones (in Carrier and Wei, arXiv:cond-mat/0403409), while its gaps are usually too narrow, and its spin splittings have had only one test against measurement (Sakano et al., arXiv:1205.3005)."}, "notes": ["The bands, and so the gap, were made self-consistent with spin–orbit coupling, with no atom moved.", "The crystal has an inversion, which with time reversal keeps every level twofold, so no band's spins are split.", "Coordinates of k are in the reciprocal axes of the conventional cell.", "The remaining notes are on the crystal's structure and ground state.", "In a wide-gap oxide of Ti, V, Nb, Ta, Mo or W, the gap in r²SCAN is typically 0 to 15% below the measured edge of absorption, by our tests."], "structure": {"cell": {"a": 11.28, "b": 6.407, "c": 8.739, "beta": 113.89}, "sites": [["Cs", "2a", 0, 0, 0], ["Cs", "4i", 0.1995, 0, 0.6067], ["Mo", "4i", 0.4247, 0, 0.2322], ["O", "4i", 0.2799, 0, 0.261], ["O", "4i", 0.3957, 0, 0.0093], ["O", "8j", 0.0155, 0.276, 0.321], ["H", "2b", 0, 0.5, 0]], "relaxed_in": "r²SCAN", "starting_structure": "a calculated one from the Open Quantum Materials Database"}, "values": {"r²SCAN_gap_without_the_coupling_eV": 4.73, "r²SCAN_gap_with_the_coupling_eV": 4.73, "valence_top_at": "Γ", "conduction_bottom_at": "zone-boundary point k = (1, 0, −0.5)", "valence_spin_splitting_meV": 0, "valence_spin_splitting_coefficient_α_eV_Å": 0, "conduction_spin_splitting_meV": 0, "conduction_spin_splitting_coefficient_α_eV_Å": 0}, "ground_state": {"method": "r²SCAN", "program": "dft", "energy_above_hull_meV_per_atom": 11, "magnetic_order": "none"}, "notes_on_the_results": {"notes": ["Without the coupling, neither edge is a threefold level that lies clear of the other bands, so no split-off energy is given."]}, "run_times": {"this_property": ["r²SCAN+SOC single point with band energies (14 atoms, 30 k-points, with a search for the band edges over many further k-points): 11 s on 16 vCPUs (AMD EPYC)."]}}